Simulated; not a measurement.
{"material": "amorphous Sn₄₀Zn₃₉In₂₁ oxide", "family": "amorphous oxide semiconductors", "design": {"base": "Zn", "second": "Sn", "second_percent": 40, "third": "In", "third_percent": 21, "fourth": null, "fourth_percent": 0}, "nominal_atomic_percent": {"In": 8.38, "O": 60.08, "Sn": 15.97, "Zn": 15.57}, "method": "The learned potential PET-MAD-S 1.6 cooled 6 melts of about 99 atoms (starting temperature 3300 to 3900 K) at 72 to 85 K/ps, with its pressure corrected to DFT's, to 45% of their starting temperature, and then to 300 K in a few ps. r²SCAN+rVV10 then relaxed each glass's atoms and volume at 0 K. Springs kept the hot anions from pairing. So fast a quench leaves more disorder than a real glass has, and the composition may really crystallise or unmix. VASP then calculated the cells in r²SCAN+rVV10 at one k-point, without spin. A cell counts as relaxed if no force is over 0.15 eV/Å. A learned potential proposes how the ions follow a strain or a field, and directions in which it slides are pinned. That can leave one cell's modulus a fifth too high. The moduli are Voigt's averages, an upper bound. Neighbours are counted within 1.32 times the cation's usual distance to its three nearest anions, and their means are over the cations. The mean bond length averages each kind of bond's median. The formation energy is from the elements' crystals and molecules, whose runs had their own cutoff and k-meshes, with no correction. The electrons' responses are plain r²SCAN's. ε∞ is from our DFT code, by perturbation theory on a 3×3×3 mesh, with the cells as VASP had relaxed them. The ions' part of κ is VASP's, with Born charges from a finite field at one k-point. The spectrum is VASP's, of independent electrons on a 3×3×3 mesh, with the empty bands raised by HSE06's shift. Tauc's line is fitted where α is 30,000 to 200,000 per cm, and no gap is given where it ends well below the cells' lowest transitions. The index is at 633 nm, from our DFT code's ε∞, with that spectrum's dispersion.", "check_against_measurements": {"summary": "Against measurements on dense films and bulk glasses of oxides and oxynitrides, this method's mean error, and its root-mean-square error in a change, were: density 1% low and 5% (45 cases); Young's modulus 18% low and 21% (29 cases); index 1% high and 3% (34 cases); dielectric constant κ 3% low and 37% (76 cases); Tauc gap 13% low and 23% (31 cases, and 1 with no value). Over amorphous materials of all sorts, they were 1% high and 2% for 50 bond lengths, and 1% high and 13% for 53 coordination numbers. No formation energy or thermal conductivity was compared. Those cases had ε∞ from VASP's finite field at one k-point, so the index and κ with our DFT code's ε∞ haven't been compared with measurements.", "properties": {"density": {"bar": "met", "least_change_taken_as_resolved": "12%"}, "Young's modulus": {"bar": "missed, with an error in a change of 21% (23% among films), against a bar of 11% and 64% for predicting no change", "least_change_taken_as_resolved": "26%"}, "refractive index": {"bar": "missed, with an error in a change of 4.1% among films, against a bar of 3.5% and 19% for predicting no change", "least_change_taken_as_resolved": "7%"}, "dielectric constant κ": {"bar": "missed, with an error in a change of 37% (45% among films), against a bar of 15% and 90% for predicting no change", "least_change_taken_as_resolved": "57%"}, "mean bond length": {"bar": "missed, with an error in a change of 2.7% among films, against a bar of 2% and 22% for predicting no change", "least_change_taken_as_resolved": "4%"}, "mean coordination number": {"bar": "missed, with an error in a change of 13% (15% among films), against a bar of 10% and 69% for predicting no change", "least_change_taken_as_resolved": "17%"}}}, "density_g_per_cm3": {"mean": 6.429, "standard_error": 0.045, "cells": 6}, "youngs_modulus_gpa": {"mean": 116.584, "standard_error": 2.564, "cells": 6}, "refractive_index": {"mean": 2.148, "standard_error": 0.013, "cells": 4}, "static_dielectric_constant": {"mean": 14.577, "standard_error": 0.427, "cells": 4}, "mean_coordination": {"mean": 5.298, "standard_error": 0.025, "cells": 6}, "mean_bond_length_angstrom": {"mean": 2.074, "standard_error": 0.003, "cells": 6}, "formation_energy_ev_per_atom": {"mean": -1.71, "standard_error": 0.006, "cells": 6}, "reuss_lower_bound_on_youngs_modulus_gpa": 106.079, "neighbours": {"In": {"O": {"number": 5.76, "median_distance_angstrom": 2.167}}, "O": {"In": {"number": 0.804, "median_distance_angstrom": 2.167}, "Sn": {"number": 1.528, "median_distance_angstrom": 2.069}, "Zn": {"number": 1.19, "median_distance_angstrom": 2.018}}, "Sn": {"O": {"number": 5.758, "median_distance_angstrom": 2.069}}, "Zn": {"O": {"number": 4.581, "median_distance_angstrom": 2.018}}}, "notes_on_the_results": {"remarks": ["HSE06's highest filled and lowest empty levels at Γ, which may be a defect's, lie 2.34, 1.93, 2.13, 2.02 eV apart in the cells. It puts the six levels on each side of the gap 1.17 eV further apart, on average, than r²SCAN does.", "No Tauc gap is given, since the fitted line ends below the cells' lowest transitions.", "The cells' own indices are 2.139, 2.162, 2.176, 2.117, and those cells' mean density is 6.386 g/cm³."]}, "run_times": ["r²SCAN response to a field in our DFT code, 4 runs (98 to 100 atoms): 26 to 32 s each on one H100."]}